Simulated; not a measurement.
{"material": "amorphous Si₄₈B₂₇N₂₅ at 2.576 g/cm³", "family": "covalent amorphous films", "design": {"base": "Si", "second": "N", "second_percent": 25, "third": "B", "third_percent": 27, "fourth": null, "fourth_percent": 0, "packing": 98}, "nominal_atomic_percent": {"B": 27.0, "N": 25.0, "Si": 48.0}, "method": "One cell of this glass, which learned potentials quenched from the melt and DFT then relaxed. One cell's values scatter about the glass's. Springs hindered gas molecules from forming while it was hot, and where there is Si they also hinder any O from bonding to C or H. The density is an input. So fast a quench leaves far more dangling bonds than a real film has, and the composition may really crystallise or unmix. VASP then calculated the cells in r²SCAN+rVV10 at one k-point, without spin. A learned potential proposes how the ions follow a strain or a field, and directions in which it slides are pinned. That can leave one cell's modulus a fifth too high. The moduli are Voigt's averages, an upper bound. Neighbours are counted within 0.4 Å of the sum of their covalent radii but not across four-membered rings, and their means are over the atoms other than hydrogen. The mean bond length averages each kind of bond's median, and leaves out bonds to hydrogen. The formation energy is from the elements' crystals and molecules, with no correction. The electrons' responses are plain r²SCAN's. The spectrum is of independent electrons on a finer mesh, with the empty bands raised by HSE06's shift. The index is at 633 nm, from ε∞ in a finite field, with that spectrum's dispersion.", "check_against_measurements": {"summary": "Against measurements on deposited films, at their measured densities, this method's mean error, and its root-mean-square error in a change, were: Young's modulus 15% high and 31% (9 cases, and 4 with no value); index 31% high and 76% (10 cases, and 7 with no value); dielectric constant κ 4% low and 23% (13 cases, and 1 with no value). Over amorphous materials of all sorts, they were 1% high and 2% for 50 bond lengths, and 1% high and 13% for 53 coordination numbers. The index did no better than predicting no change. No formation energy or thermal conductivity was compared.", "properties": {"Young's modulus": {"bar": "missed, with an error in a change of 31%, against a bar of 22% and 143% for predicting no change", "least_change_taken_as_resolved": "37%"}, "dielectric constant κ": {"bar": "missed, with an error in a change of 23%, against a bar of 15% and 40% for predicting no change", "least_change_taken_as_resolved": "27%"}, "mean bond length": {"bar": "missed, with an error in a change of 2.7% among films, against a bar of 2% and 22% for predicting no change", "least_change_taken_as_resolved": "4%"}, "mean coordination number": {"bar": "missed, with an error in a change of 13% (15% among films), against a bar of 10% and 69% for predicting no change", "least_change_taken_as_resolved": "17%"}}, "failed": {"refractive index": "an error in a change of 76%, against a bar of 3.5% and 18% for predicting no change"}}, "atoms_in_the_cell": {"B": 27, "N": 25, "Si": 48}, "density_g_per_cm3": 2.576, "youngs_modulus_gpa": 149.331, "mean_coordination": 3.72, "mean_bond_length_angstrom": 1.935, "formation_energy_ev_per_atom": -0.222, "pressure_gpa": 2.232, "bulk_modulus_gpa": 114.177, "shear_modulus_gpa": 58.241, "hse06_gap_between_levels_at_gamma_ev": 0.721, "failures": ["It gave no response to a field. Its ε∞ was very uneven or far too large, as a level in the gap can make it, and is left out."], "structure_from_the_learned_potential": {"cubic_cell_side_angstrom": 10.866, "positions_angstrom": {"B": [[6.265, 6.665, 5.759], [6.967, 4.546, 4.823], [9.023, 1.045, 2.922], [5.292, 9.604, 10.031], [4.713, 5.375, 4.285], [3.737, 10.545, 1.868], [3.426, 4.106, 2.648], [10.419, 8.228, 6.417], [5.746, 0.045, 5.741], [9.969, 10.041, 6.923], [8.235, 8.015, 10.215], [5.929, 4.092, 2.572], [1.123, 4.389, 10.194], [9.525, 6.946, 10.127], [4.662, 8.209, 0.1], [8.109, 9.518, 9.494], [7.989, 8.21, 5.494], [5.573, 8.79, 6.795], [8.996, 10.077, 8.179], [10.42, 4.62, 4.681], [3.646, 9.339, 9.957], [2.481, 4.867, 6.846], [6.723, 10.47, 9.969], [2.332, 3.226, 10.71], [2.622, 1.792, 9.785], [0.182, 9.821, 5.789], [3.364, 8.996, 1.052]], "N": [[6.139, 1.479, 5.751], [5.743, 10.236, 6.976], [7.251, 5.62, 5.72], [9.211, 7.528, 6.014], [3.199, 8.393, 4.35], [7.817, 3.411, 4.582], [4.964, 6.423, 5.212], [8.012, 0.736, 3.933], [5.843, 4.588, 3.93], [2.38, 6.147, 5.937], [9.638, 5.07, 3.52], [5.573, 10.209, 4.48], [3.425, 5.037, 3.716], [4.222, 8.229, 7.014], [1.057, 6.706, 3.536], [6.649, 9.819, 2.034], [8.836, 1.982, 6.591], [7.281, 4.013, 2.01], [9.494, 2.376, 2.694], [8.022, 8.782, 4.183], [9.859, 4.623, 5.995], [2.386, 8.086, 1.617], [6.654, 7.999, 6.222], [0.919, 4.158, 4.51], [4.663, 3.833, 1.942]], "Si": [[9.953, 10.281, 2.117], [2.774, 1.365, 5.278], [0.444, 10.059, 0.257], [7.896, 5.02, 0.735], [10.186, 3.112, 6.852], [2.667, 10.866, 10.861], [1.824, 8.229, 3.262], [1.923, 6.867, 0.403], [0.656, 10.148, 3.82], [9.052, 8.271, 2.791], [4.705, 2.366, 6.099], [10.439, 6.377, 2.705], [7.724, 1.886, 5.236], [6.32, 7.867, 9.64], [2.948, 8.894, 8.07], [4.4, 9.348, 3.522], [2.416, 0.825, 3.002], [10.581, 5.568, 0.47], [8.812, 5.887, 6.481], [1.569, 5.393, 8.54], [5.711, 8.267, 1.889], [9.334, 2.095, 10.359], [3.601, 7.344, 5.687], [5.837, 2.937, 9.861], [7.705, 7.279, 1.154], [5.685, 0.005, 1.076], [10.374, 3.752, 9.07], [1.92, 5.524, 4.403], [7.147, 1.429, 0.059], [8.303, 1.075, 7.964], [10.517, 2.926, 1.367], [4.3, 4.241, 7.347], [10.261, 0.219, 9.366], [5.293, 6.011, 8.58], [7.047, 4.786, 9.473], [1.951, 2.917, 1.827], [9.037, 5.614, 8.742], [4.031, 6.266, 10.505], [1.273, 1.209, 8.478], [1.477, 3.225, 5.917], [0.939, 7.545, 7.823], [4.194, 3.943, 0.256], [0.329, 8.001, 10.042], [4.21, 2.012, 8.51], [8.576, 3.753, 3.127], [1.803, 10.612, 6.766], [6.025, 0.468, 8.315], [7.087, 10.149, 3.653]]}}, "structure_relaxed_by_dft": {"cubic_cell_side_angstrom": 10.866, "positions_angstrom": {"B": [[6.272, 6.688, 5.755], [6.961, 4.577, 4.824], [9.038, 1.05, 2.917], [5.175, 9.694, 10.149], [4.724, 5.402, 4.276], [3.701, 10.573, 1.895], [3.439, 4.089, 2.663], [10.39, 8.237, 6.464], [5.736, 0.051, 5.695], [9.953, 10.026, 6.903], [8.363, 7.995, 10.342], [5.944, 4.085, 2.574], [1.105, 4.299, 10.168], [9.551, 6.821, 10.216], [4.661, 8.187, 0.128], [8.079, 9.384, 9.507], [7.99, 8.213, 5.473], [5.578, 8.821, 6.766], [9.033, 9.924, 8.203], [10.434, 4.617, 4.665], [3.564, 9.286, 10.045], [2.467, 4.878, 6.853], [6.652, 10.333, 9.881], [2.352, 3.189, 10.693], [2.646, 1.758, 9.766], [0.17, 9.916, 5.764], [3.297, 9.033, 1.039]], "N": [[6.15, 1.484, 5.713], [5.751, 10.262, 6.944], [7.261, 5.645, 5.725], [9.215, 7.524, 5.999], [3.181, 8.405, 4.358], [7.797, 3.435, 4.595], [4.959, 6.428, 5.244], [8.003, 0.745, 3.9], [5.862, 4.642, 3.902], [2.377, 6.159, 5.935], [9.627, 5.095, 3.537], [5.565, 10.215, 4.442], [3.438, 5.069, 3.693], [4.219, 8.276, 7.018], [1.035, 6.737, 3.561], [6.641, 9.791, 1.997], [8.864, 1.945, 6.544], [7.295, 3.961, 1.995], [9.541, 2.391, 2.758], [8.025, 8.779, 4.16], [9.865, 4.589, 5.976], [2.346, 8.103, 1.632], [6.657, 8.024, 6.201], [0.932, 4.178, 4.481], [4.677, 3.801, 1.95]], "Si": [[9.925, 10.292, 2.089], [2.823, 1.402, 5.282], [0.399, 10.063, 0.241], [7.917, 4.979, 0.732], [10.21, 3.077, 6.805], [2.636, 0.014, 0.055], [1.796, 8.26, 3.282], [1.902, 6.913, 0.396], [0.625, 10.176, 3.797], [9.027, 8.281, 2.754], [4.751, 2.413, 6.111], [10.426, 6.396, 2.724], [7.728, 1.893, 5.192], [6.415, 8.061, 9.705], [2.941, 8.937, 8.083], [4.399, 9.317, 3.512], [2.4, 0.84, 3.03], [10.639, 5.471, 0.519], [8.831, 5.877, 6.478], [1.545, 5.378, 8.543], [5.681, 8.229, 1.91], [9.341, 2.099, 10.476], [3.594, 7.363, 5.701], [5.87, 2.96, 9.807], [7.644, 7.195, 1.214], [5.653, 0.016, 1.09], [10.345, 3.649, 9.052], [1.931, 5.548, 4.386], [7.126, 1.374, 10.843], [8.316, 0.856, 7.757], [10.544, 2.981, 1.427], [4.351, 4.316, 7.355], [10.201, 0.242, 9.355], [5.366, 6.114, 8.67], [7.116, 4.788, 9.44], [1.973, 2.922, 1.842], [9.111, 5.597, 8.706], [4.031, 6.259, 10.556], [1.237, 1.199, 8.494], [1.499, 3.242, 5.891], [0.957, 7.605, 7.877], [4.21, 3.928, 0.264], [0.26, 7.998, 10.053], [4.203, 2.044, 8.492], [8.58, 3.757, 3.147], [1.809, 10.664, 6.756], [6.048, 0.531, 8.266], [7.089, 10.15, 3.613]]}}, "run_times": ["melt and quenches on learned NEPs in LAMMPS, and an anneal on PET-MAD-S 1.6, 6 runs (100 atoms): 2,459 to 4,652 s each on 4 vCPUs (AMD EPYC, Intel Xeon).", "r²SCAN+rVV10 relaxation in VASP, 6 runs (100 atoms): 414 to 856 s each on 16 vCPUs (AMD EPYC, Intel Xeon).", "r²SCAN response to a field in VASP, with no result, 2 runs: 46 to 52 s each on 16 vCPUs (AMD EPYC, Intel Xeon).", "r²SCAN+rVV10 elastic constants in VASP, 6 runs (100 atoms): 479 to 1,155 s each on 16 vCPUs (AMD EPYC, Intel Xeon).", "HSE06 levels in VASP, 4 runs (100 atoms): 72 to 110 s each on 16 vCPUs (AMD EPYC).", "r²SCAN optical spectrum in VASP, 4 runs (100 atoms): 342 to 447 s each on 16 vCPUs (AMD EPYC, Intel Xeon).", "r²SCAN response to a field in VASP, 2 runs (100 atoms): 1,015 to 2,037 s each on 16 vCPUs (AMD EPYC, Intel Xeon).", "r²SCAN+rVV10 force constants in VASP, 2 runs (100 atoms): 700 to 947 s each on 16 vCPUs (AMD EPYC)."]}